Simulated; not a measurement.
{"material": "amorphous SiO₂/largely crystalline HfO₂ with an oxide layer of 75% Al and 25% P", "family": "dipole layers between amorphous silica and largely crystalline hafnia", "design": {"dopant": "Al", "codopant": "P", "share": 25}, "added_cations_1e14_per_cm2": {"Al": 5.44, "P": 1.81}, "method": "Learned potentials made this structure. NEP89 quenched the two films, and PET-MAD relaxed them, and then, with every mass set to 25 u, melted the middle of the stack at 5000 K, held it at 3200 K for 4.5 ps, cooled it to 1400 K in 9 ps and then to 100 K, and relaxed it. r²SCAN at 500 eV (PAW, Γ point, dipole correction) then relaxed it for up to 12 steps, towards 0.12 eV/Å. Atoms tagged 0 stayed where the potentials put them, and those tagged 2 moved as one body. The undoped stacks' and crystalline oxides' values were calculated beforehand in the DFT code, with the same PAW files. A threshold shift is the vacuum step of a blank, which is the same stack with a layer of HfO₂, less this stack's. In trials with P alone, no chain of bonds joined the silica to the hafnia in 3 of 16 cells. The shift of such a cell is that of two separate faces with the oxide between them, and not of a bonded gate stack.", "check_against_measurements": "This method missed its check: for six elements, differences between mean shifts were 0.32 V off, where 0.25 was allowed and predicting no change gives 0.44. That supports a large change's direction, and not its size. The other quantities are unchecked. Measured with Al alone, in other stacks: +40 mV for each 10¹⁴/cm² (Suarez-Segovia et al., IEEE Electron Device Letters), and +0.12 V for 0.56 nm of its oxide (Zheng et al., IEEE Transactions on Electron Devices, 2022). No measured shift was compared for P.", "limits": "There is no silicon channel, gate metal or fixed charge, and the layer was put at the interface by hand. The potentials have no explicit long-range electrostatics. PET-MAD's energies favour large dipoles more than r²SCAN's do, so it probably exaggerates differences between layers. The slab's free faces can set its gap. The melt's height is fixed by an assumed volume for each oxide, which the added thickness mostly repeats.", "note": "This is one small glass. Its step scatters from glass to glass by 0.6 to 1.2 V, depending on the layer, so only the mean of many is a prediction. A state's shares are as the DFT code divides it among the atoms, and another division would give other shares.", "zero_of_the_shifts": "The blank only adds HfO₂ to HfO₂, which should shift nothing, yet its vacuum step lies 0.26 ± 0.05 V from that of the stack with no layer, for an unknown cause. So the zero of these shifts is unsure by about that much, and those from the blank were mostly more negative than the measured ones.", "threshold_shift_of_all_cells_V": {"mean": 0.041, "standard_error": 0.094, "cells": 127, "mean_from_the_stack_with_no_layer": 0.302}, "r2SCAN": {"vacuum_step_hafnia_less_silica_eV": -1.723, "slab_gap_eV": 4.272, "highest_filled_state_shares": {"O": 0.95, "Si": 0.0, "Hf": 0.04, "P": 0.0, "Al": 0.0}, "lowest_empty_state_shares": {"O": 0.39, "Si": 0.0, "Hf": 0.59, "P": 0.0, "Al": 0.01}, "threshold_shift_V": 0.23, "largest_force_left_eV_per_angstrom": 0.071, "dopants": {"Al": {"effective_coordination_number": 4.09, "oxygen_bond_angstrom": 1.777, "share_of_its_oxygens_on_Si": 0.26, "share_of_its_oxygens_on_Hf": 0.63}, "P": {"effective_coordination_number": 3.98, "oxygen_bond_angstrom": 1.541, "share_of_its_oxygens_on_Si": 0.12, "share_of_its_oxygens_on_Hf": 0.62}}, "Si_O_Si_bridges": 44, "oxygens_on_one_Si": 8, "O_O_bonds": 0}, "HSE06_on_that_structure": {"vacuum_step_hafnia_less_silica_eV": -1.843, "slab_gap_eV": 5.379}, "structure_from_the_learned_potentials": {"cell_angstrom": [10.5, 10.5, 29.0], "elements": "O Si Si O O Si Si O O Si O O Si O O O O O Si O O O O O O O O O Si O O Si O O O Si Si O O O Si O O O Si O O Si O O Si Si Si O Si O O O O Si O O Si Si Si O Si Si O O O O Hf Hf O Hf Hf O O O Hf Hf O O O O O O O O O O Hf O O O Hf Hf Hf O O O O O O Hf O Hf O O O O O O O O O Hf Hf Hf O O O Hf O O O Hf O O Hf Hf Hf O O Hf O O Hf O O Hf O Hf P O Al Al O O Al O O O Al O P O O O Al Al O O O O", "tags": "1000101111101001001100001010101011101111000010000101110001101010001001101211121122121222121222211212211122211212112222212111111212112122221111221111111111111111111111", "positions_angstrom": [[0.285, 10.444, 10.204], [2.773, 7.508, 6.212], [5.548, 6.995, 7.016], [3.584, 1.217, 7.958], [2.289, 2.383, 9.859], [3.217, 6.475, 8.723], [10.432, 4.992, 10.74], [0.92, 3.833, 11.309], [3.085, 0.032, 10.319], [6.439, 5.201, 13.84], [8.348, 2.532, 9.296], [2.497, 7.604, 7.812], [1.91, 2.588, 11.422], [8.548, 8.969, 6.054], [0.393, 4.509, 6.791], [1.726, 8.834, 11.799], [6.854, 7.806, 7.528], [10.115, 5.268, 9.154], [3.53, 1.399, 9.53], [5.526, 4.208, 12.902], [9.142, 8.653, 8.625], [6.147, 5.694, 6.255], [2.276, 0.732, 5.825], [8.913, 0.657, 7.592], [3.238, 2.888, 12.298], [10.33, 0.14, 5.447], [1.429, 1.155, 12.067], [8.212, 4.478, 7.498], [1.65, 10.339, 11.131], [4.796, 1.503, 5.675], [9.022, 4.435, 11.245], [2.027, 4.667, 6.745], [2.88, 6.839, 10.28], [8.596, 0.067, 12.772], [4.905, 2.18, 9.948], [0.05, 9.358, 9.045], [5.299, 3.759, 9.71], [4.717, 0.429, 15.48], [8.023, 5.373, 13.604], [5.698, 6.62, 13.747], [6.69, 4.342, 6.956], [7.545, 0.778, 5.331], [4.416, 7.71, 6.06], [2.776, 3.269, 6.335], [7.442, 0.665, 11.769], [5.593, 3.934, 8.098], [2.401, 5.958, 5.777], [9.656, 5.201, 7.607], [9.346, 6.672, 6.996], [7.709, 2.273, 11.826], [8.824, 0.057, 6.06], [2.115, 4.745, 14.518], [1.505, 7.489, 10.862], [0.74, 8.019, 9.583], [1.202, 10.078, 6.152], [2.55, 5.073, 8.233], [4.798, 6.534, 8.377], [0.528, 6.331, 11.471], [4.22, 4.602, 10.643], [6.364, 1.635, 6.088], [6.682, 4.219, 10.362], [6.475, 1.238, 7.67], [7.989, 3.35, 10.675], [3.366, 1.736, 6.442], [7.773, 1.135, 8.654], [0.888, 9.844, 7.743], [4.046, 4.297, 12.268], [8.456, 7.984, 7.32], [6.737, 3.186, 5.843], [3.043, 5.188, 13.255], [7.474, 0.302, 10.105], [1.851, 8.677, 5.559], [4.472, 3.42, 19.356], [4.599, 2.281, 23.243], [6.348, 4.481, 19.982], [8.25, 8.774, 19.465], [1.348, 8.189, 19.643], [2.848, 1.133, 23.667], [4.151, 8.472, 15.294], [8.023, 4.949, 17.948], [2.845, 10.199, 22.14], [6.351, 10.197, 22.138], [2.781, 4.288, 17.771], [4.598, 3.534, 21.661], [3.167, 7.479, 19.791], [6.35, 8.824, 23.608], [9.848, 8.823, 23.619], [8.109, 8.786, 21.656], [9.979, 7.42, 19.61], [2.846, 6.385, 23.668], [10.365, 1.243, 14.934], [4.598, 0.81, 21.852], [9.846, 4.944, 22.144], [8.098, 6.062, 21.848], [6.349, 1.132, 23.666], [0.202, 4.164, 17.588], [8.335, 3.573, 19.567], [4.598, 7.532, 23.24], [9.795, 6.119, 17.855], [1.09, 8.786, 21.656], [8.1, 3.536, 21.659], [9.219, 9.591, 15.62], [8.6, 7.823, 17.723], [0.486, 4.683, 14.299], [1.097, 0.813, 21.851], [2.845, 4.945, 22.146], [4.597, 6.059, 21.853], [1.206, 3.852, 19.427], [7.414, 9.957, 17.788], [6.35, 3.574, 23.614], [2.37, 2.222, 19.414], [8.1, 0.813, 21.848], [2.574, 10.0, 20.012], [9.862, 4.87, 19.964], [1.097, 3.535, 21.664], [2.844, 8.825, 23.608], [6.348, 6.384, 23.667], [8.1, 2.28, 23.242], [6.348, 4.946, 22.143], [7.189, 3.117, 16.367], [4.599, 8.784, 21.656], [2.46, 5.826, 15.754], [2.9, 4.709, 20.135], [4.576, 8.742, 19.503], [8.97, 3.631, 15.61], [5.525, 3.984, 17.664], [10.129, 2.344, 19.687], [8.1, 7.532, 23.239], [6.183, 7.49, 19.261], [9.844, 3.572, 23.618], [0.532, 10.232, 16.297], [0.944, 0.805, 19.34], [1.095, 7.533, 23.241], [5.127, 1.625, 19.031], [9.845, 6.38, 23.668], [9.848, 10.194, 22.142], [9.848, 1.129, 23.669], [1.096, 6.06, 21.852], [6.149, 5.944, 17.903], [7.343, 1.402, 15.105], [0.895, 9.452, 18.095], [0.427, 2.952, 15.947], [2.848, 3.574, 23.619], [1.097, 2.279, 23.246], [3.897, 9.761, 16.073], [6.317, 4.512, 15.328], [9.333, 5.212, 14.706], [6.585, 0.75, 18.69], [9.682, 6.37, 15.939], [6.756, 9.236, 14.93], [5.718, 7.79, 14.96], [6.547, 7.257, 16.423], [9.776, 10.088, 20.015], [2.246, 3.273, 15.186], [8.842, 0.469, 14.442], [4.096, 6.404, 17.547], [2.746, 5.739, 17.29], [6.068, 0.368, 12.616], [6.438, 10.025, 20.028], [4.212, 9.556, 17.574], [6.097, 0.296, 14.362], [7.763, 8.775, 16.436], [1.531, 6.497, 17.988], [2.421, 10.077, 15.784], [7.638, 2.166, 18.229], [0.657, 1.412, 17.353]]}, "structure_after_r2SCAN": {"cell_angstrom": [10.5, 10.5, 29.0], "elements": "O Si Si O O Si Si O O Si O O Si O O O O O Si O O O O O O O O O Si O O Si O O O Si Si O O O Si O O O Si O O Si O O Si Si Si O Si O O O O Si O O Si Si Si O Si Si O O O O Hf Hf O Hf Hf O O O Hf Hf O O O O O O O O O O Hf O O O Hf Hf Hf O O O O O O Hf O Hf O O O O O O O O O Hf Hf Hf O O O Hf O O O Hf O O Hf Hf Hf O O Hf O O Hf O O Hf O Hf P O Al Al O O Al O O O Al O P O O O Al Al O O O O", "tags": "1000101111101001001100001010101011101111000010000101110001101010001001101211121122121222121222211212211122211212112222212111111212112122221111221111111111111111111111", "positions_angstrom": [[0.292, 10.447, 10.202], [2.773, 7.508, 6.212], [5.548, 6.995, 7.016], [3.584, 1.217, 7.958], [2.309, 2.367, 9.843], [3.217, 6.475, 8.723], [10.448, 4.984, 10.726], [0.958, 3.839, 11.276], [3.098, 0.017, 10.308], [6.37, 5.444, 13.578], [8.364, 2.524, 9.285], [2.497, 7.604, 7.812], [1.933, 2.585, 11.399], [8.548, 8.969, 6.054], [0.393, 4.509, 6.791], [1.723, 8.836, 11.8], [6.854, 7.806, 7.528], [10.115, 5.268, 9.154], [3.553, 1.387, 9.526], [5.47, 4.319, 12.794], [9.142, 8.653, 8.625], [6.147, 5.694, 6.255], [2.276, 0.732, 5.825], [8.913, 0.657, 7.592], [3.268, 2.926, 12.25], [10.33, 0.14, 5.447], [1.461, 1.157, 12.053], [8.212, 4.478, 7.498], [1.663, 10.335, 11.119], [4.796, 1.503, 5.675], [9.061, 4.38, 11.244], [2.027, 4.667, 6.745], [2.876, 6.842, 10.278], [8.444, 0.008, 12.603], [4.93, 2.166, 9.949], [0.05, 9.358, 9.045], [5.318, 3.742, 9.685], [4.523, 0.613, 15.176], [7.936, 5.611, 13.282], [5.602, 6.832, 13.364], [6.69, 4.342, 6.956], [7.545, 0.778, 5.331], [4.416, 7.71, 6.06], [2.776, 3.269, 6.335], [7.325, 0.67, 11.634], [5.593, 3.934, 8.098], [2.401, 5.958, 5.777], [9.656, 5.201, 7.607], [9.346, 6.672, 6.996], [7.669, 2.264, 11.777], [8.824, 0.057, 6.06], [2.002, 4.902, 14.233], [1.504, 7.493, 10.861], [0.747, 8.025, 9.58], [1.202, 10.078, 6.152], [2.55, 5.073, 8.233], [4.798, 6.534, 8.377], [0.514, 6.336, 11.453], [4.204, 4.616, 10.517], [6.364, 1.635, 6.088], [6.695, 4.224, 10.342], [6.475, 1.238, 7.67], [7.996, 3.348, 10.652], [3.366, 1.736, 6.442], [7.773, 1.135, 8.654], [0.888, 9.844, 7.743], [4.004, 4.366, 12.133], [8.456, 7.984, 7.32], [6.737, 3.186, 5.843], [2.964, 5.316, 12.991], [7.418, 0.276, 10.019], [1.851, 8.677, 5.559], [4.347, 3.589, 18.969], [4.487, 2.499, 22.85], [6.24, 4.692, 19.59], [8.135, 8.962, 19.1], [1.234, 8.384, 19.275], [2.736, 1.351, 23.274], [4.021, 8.644, 14.889], [7.924, 5.076, 17.554], [2.733, 10.416, 21.747], [6.239, 10.415, 21.745], [2.679, 4.446, 17.403], [4.486, 3.752, 21.269], [3.049, 7.674, 19.449], [6.238, 9.042, 23.215], [9.736, 9.041, 23.227], [7.997, 9.004, 21.264], [9.868, 7.626, 19.244], [2.734, 6.603, 23.276], [10.17, 1.399, 14.622], [4.486, 1.027, 21.46], [9.734, 5.161, 21.751], [7.986, 6.28, 21.456], [6.237, 1.35, 23.274], [0.081, 4.328, 17.219], [8.242, 3.746, 19.189], [4.486, 7.75, 22.847], [9.684, 6.296, 17.513], [0.978, 9.004, 21.264], [7.988, 3.754, 21.267], [9.075, 9.72, 15.357], [8.397, 7.915, 17.403], [0.383, 4.856, 14.0], [0.985, 1.031, 21.458], [2.733, 5.163, 21.754], [4.485, 6.277, 21.461], [1.107, 4.047, 19.045], [7.29, 10.117, 17.438], [6.238, 3.792, 23.222], [2.263, 2.419, 19.037], [7.988, 1.03, 21.455], [2.448, 10.201, 19.623], [9.745, 5.072, 19.572], [0.985, 3.752, 21.271], [2.732, 9.043, 23.215], [6.236, 6.602, 23.274], [7.988, 2.497, 22.849], [6.236, 5.164, 21.751], [7.076, 3.343, 16.051], [4.487, 9.002, 21.264], [2.351, 6.01, 15.43], [2.793, 4.918, 19.748], [4.463, 8.906, 19.122], [8.844, 3.814, 15.238], [5.406, 4.147, 17.303], [10.025, 2.541, 19.302], [7.988, 7.75, 22.847], [6.059, 7.67, 18.887], [9.732, 3.79, 23.225], [0.396, 10.39, 15.937], [0.838, 0.999, 18.947], [0.983, 7.751, 22.848], [5.004, 1.794, 18.627], [9.733, 6.598, 23.276], [9.736, 10.412, 21.749], [9.736, 1.346, 23.276], [0.984, 6.278, 21.46], [6.058, 6.112, 17.512], [7.18, 1.587, 14.835], [0.768, 9.621, 17.717], [0.279, 3.114, 15.59], [2.736, 3.792, 23.226], [0.985, 2.497, 22.853], [3.729, 9.902, 15.701], [6.282, 4.882, 15.126], [9.237, 5.402, 14.382], [6.464, 0.928, 18.305], [9.592, 6.564, 15.604], [6.617, 9.452, 14.636], [5.599, 8.001, 14.577], [6.397, 7.462, 16.047], [9.661, 10.296, 19.629], [2.124, 3.427, 14.883], [8.654, 0.581, 14.216], [3.992, 6.57, 17.217], [2.645, 5.907, 16.961], [5.892, 0.47, 12.378], [6.324, 10.231, 19.654], [4.028, 9.673, 17.194], [5.919, 0.496, 14.109], [7.612, 8.915, 16.118], [1.426, 6.645, 17.663], [2.257, 10.185, 15.383], [7.53, 2.332, 17.864], [0.569, 1.578, 16.979]]}, "run_times": ["melt and quench of 2 cells with the learned potential PET-MAD, 64 runs (166 atoms): 2,057 to 5,194 s each on 4 vCPUs (AMD EPYC, Intel Xeon).", "r²SCAN relaxation, 127 runs (166 atoms): 99 to 726 s each on 16 vCPUs (AMD EPYC, Intel Xeon).", "HSE06 single point, 4 runs (166 atoms): 439 to 823 s each on 16 vCPUs (AMD EPYC, Intel Xeon)."]}